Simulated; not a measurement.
{"film": "CuAl", "face": "η₂-CuAl(001)", "precursor": "[Cu(Me-amd)]2", "co_reactants": ["Al(CH3)2Cl", "H2"], "abbreviations": {"HMe-amd": "N,N'-dimethylacetamidine, C4H10N2", "Me-amd": "N,N'-dimethylacetamidinate, C4H9N2"}, "about": "A calculated cycle of thermal atomic layer deposition (ALD), in growth on one face of the film itself, so it says nothing of nucleation on another material. Its values are calculated, and use a measurement only where they say so. The precursor and the process may never have been tried, and volatility wasn't calculated. * marks an adsorbed species, (g) a gas and (s) a solid. Formulas show which atoms are joined, and no multiple bonds.", "caveat": "In rev-vdW-DF2's tests of this slab with Cl, CO and an adatom, a finer k-mesh than the energies' moved an energy of adsorption by up to 0.02 eV (1.6%), a wider cell (where the site was the same) by 0.01 eV (1.1%), and more held layers by 0.05 eV (3.6%), where the percentages are of those energies' mean size. The film is taken to be this form of the crystal, though it may grow in another, or be amorphous.", "series": ["Thermal ALD on η₂-CuAl(001) with Al(CH3)2Cl and then H2, in which the metal's precursor changes", "Thermal ALD on η₂-CuAl(001) from [Cu(Me-amd)]2, in which the co-reactant changes", "Thermal ALD from [Cu(Me-amd)]2 and Al(CH3)2Cl and then H2, in which the film or its face changes"], "conditions": "[Cu(Me-amd)]2 at 10 Pa for 2 s, then Al(CH3)2Cl at 100 Pa for 10 s, then H2 at 100 Pa for 10 s, each followed by 5 s in vacuum. Single Cu(Me-amd) units are in equilibrium with larger molecules, which are taken to land as such units with no barrier. Single Al(CH3)2Cl units are in equilibrium with larger molecules, which are taken to land as such units with no barrier.", "method": {"slab": "The slab was cut from the crystal at rev-vdW-DF2's lattice (a = 12.064, b = 4.085, c = 6.914 Å), and is 11.3 Å thick, with its lowest 70% of atoms held and Al and Cu outermost. That cell is monoclinic, with β = 124.9°. In rev-vdW-DF2 it had the lowest surface energy of 43 endings of 6 low-index faces that aren't polar, each in its smallest cell, at chemical potentials midway between those of the film's equilibria with its two neighbouring solids.", "dft": "Plane-wave PAW DFT in our DFT code. Each adsorbed fragment and each step was calculated alone on a slab about 11 to 14 Å wide. Learned potentials proposed poses and paths, and rev-vdW-DF2 gave the structures and the adsorbates' harmonic vibrations. r²SCAN+rVV10, optB88-vdW and RPBE are single points on those. optB88-vdW is close kin to rev-vdW-DF2, so their agreement shows little. RPBE has no dispersion, and can leave a molecule unbound on those structures, which acts as a false barrier to its landing, so its kinetics means little for bulky precursors.", "network": "The steps were listed by rule: the loss of each ligand, the scissions of small fragments, chosen transfers of H and of ligands, and the ways to volatile products. A step outside that list may be faster. A metal complex or silane that any of our cycles doses is taken only in the pose in which it lands, even where a step makes it on the face. Some have a form that is lower by 0.2 to about 2 eV, so such a step can be far too slow. A larger ligand breaks down only by the one or two routes that a rough search with the learned potential PET-MAD found easiest, and takes H in one order. That choice matters: for one Ru precursor, adding other cycles' carbon fragments cut the growth 7 to 600 times, and the precursor's own deposition thousands of times. The co-reactant by itself runs on all this cycle's steps, which depend on the precursor's ligands, so its own deposit, and whether growth counts as self-limited, can differ greatly between cycles on one face.", "rates": "Harmonic transition-state theory, on the adsorbates' own modes less a saddle's lowest, with those under 50 cm⁻¹ raised to that, and ideal gases with their full entropy. There's no tunnelling, and equivalent paths count once. Diffusion and a molecule's landing in its adsorbed state are assumed to have no barrier. An atom joins or leaves a solid, with no barrier, as a bare adatom. On a flat face a lone one usually lies well above the solid, so the last ligand may leave more easily at a real step or island. A metal atom can also do so with one of the face's O, as at a kink, and in a further run with one halogen. Either can give etching, which may or may not be real. Where DFT's layers of a compound film's own elements, or of Al or Zn, gather into islands, atoms also pass straight between those and the solids, which can speed etching as well as growth, though a step's values are a lone adatom's. Other atoms first have to leave theirs.", "simulation": "Our own mean-field rate equations, with 15 sites a nm² and nothing fitted to measurements, ran from the clean face for up to 100 cycles. Residues can go on building up for thousands, so even a growth that isn't marked as still changing may later fall, or stop. By-products never return, one with a metal, Si or B but no C or H leaves no faster than its vapour pressure in that functional allows (where it isn't also a reactant, and the calculated solids and 100 Pa of O2 can make it up; RPBE's is often many powers of ten above the others', and can give false etching), and the face keeps its structure. In a cycle, residues stay on top and block the face, and a solid that their chemical potentials favour is only noted. The precursor was also run by itself, on the steps that all its cycles on this face share, and once more with its metal's carbides, nitrides, oxides and phosphides free to grow and one atomic layer of the film within reach. Any carbon of its own can also become graphite, with no barrier, in a third such run, and in no other. In those three its own O, and its N except on a nitride, are crowded as its other fragments are. No other solid has a surface of its own, so the model can miss the growth of an oxide that ends a real window. The cycles ended sooner only where they repeated exactly, or were very slow to integrate. Any others are marked as still changing if their deposit varied by over 5% plus 0.005 atoms a nm² in the last 30, unless they swing. A swing's mean can depend on the time steps. The metal and each calculated compound of the film's two elements can grow, with no barrier to nucleation or to mixing, though a bare metal atom reaches a compound only through its pure solid, and one atomic layer of the earlier film can react in each cycle, or in the whole of a reactant's run by itself. Many windows rest on that depth. Bare foreign adatoms that are under 1e-20 a site name no solid, unless the face also holds islands of them, or bare carbon chains.", "crowding": "A fragment's binding weakens as in DFT's layers of it, or of one with the same two or more atoms other than H, and steeply beyond the densest, which a small cell can make too sharp for a large ligand. Any other, and NH3, is raised by the layer's spreading pressure times its van der Waals footprint, and if it's volatile by at most its binding. Any attraction in DFT's layers is left out, unless single atoms gather into islands. A gas with a calculated vapour pressure counts as volatile above 1e-4 Pa, a sharp switch that can itself start or stop the growth. Only this cycle's own layers lend their curves, so another cycle on this face may crowd the same fragment differently. A molecule that may lie on top of the layer takes almost no room, so one that evaporates slowly can pile up past a layer. A metal complex's saddle is raised as its reactants are, and any other by the mean of its two sides. There are no hydrogen bonds between unlike species, so NH3 and H2O are hindered too much. In 5678 of our rev-vdW-DF2 calculations of a fragment or a saddle in a layer of another, made after this rule was chosen, the mean rise was 0.52 eV, and 0.80 eV by this rule, whose mean error was 0.50 eV (77% of the rises' mean size). 40% of those layers were of O, CO, Cl or F, and 75% on pure metals. A full layer can jam, since a step's products need their whole size in it, which can give a false lack of growth. Growth can be very sensitive to those sizes: making one residue 7% smaller cut one cycle's a hundredfold, and giving fragments that differ only in H their own sizes, in place of one, moved some onsets by over 200 K, in several functionals alike. The model also assumes that H crowds only H, that bare metal atoms crowd only each other, that a co-reactant's own O, N, halogen, Si, B, Al or Zn species crowd only each other (but for O beside a halide or oxide precursor), and that all the rest crowd each other. In DFT's layers those groups do crowd each other. The assumption stands in for a real layer's defects and for reactions on top of it, so the groups' amounts can add up to more than a real face holds. One further run has a single group. Where a layer was calculated in two cells, and its lone fragment binds more strongly in the wider one than in the narrower, that gain is left out, as is any smaller repulsion."}, "checks_against_measurements": ["This model missed our pass mark against published processes (70% of each outcome right, and temperatures within 50 K, better than guessing their median and 75% in order). So did an earlier version, whose cases guided its changes. It ran at its own doses, on flat faces, and is fitted to no case, but wasn't built blind to any. Growth counted, self-limited or not, at any temperature that the paper tried, unless one foreign solid stayed favoured. The figures are rev-vdW-DF2's. Its new cases are too few for a pass. Of 6 processes that grew the metal, it grew it in 3, but all of those are just old cases with one more dose. In 6 that grew an oxide or a nitride, it grew no metal, but nothing else either. For 7 precursors, its temperatures of decomposition were a mean 219 K from the published ones (42% of the absolute temperature; +162 K with its sign), or 120 K (23%; +40 K) if their carbon can become graphite, against 85 K for guessing their median. Many of the published ones are only upper bounds, and one is disputed. On the old cases, which are no test of the changes, it grew the metal in 19 of the 24 that did (RPBE in 4, and rev-vdW-DF2 in 2 if every adsorbate crowds every other), and wrongly in 3 of the 11 that didn't. It was off by 78 K (16%; +58 K) in 18 lowest reported temperatures of growth, against 47 K for guessing, and by 267 K (50%; +255 K) in 8 of decomposition, or 126 K (24%; +37 K) with graphite, against 86 K. Temperatures outside 50 to 650 °C count as those ends, and without graphite 9 of the 15 precursors didn't decompose below 650 °C. Most of the processes that grew the metal burn the ligands of Ru, Rh or Ir, and none confirms the model's growth from a chloride, or of a silicide or an aluminide.", "The model also missed our pass mark on published processes for Co, Cu, Ni, Pt, W and four nitrides, with no silicide or aluminide among them. They were listed beforehand, but the model was then changed after runs on closely related cycles, and a few weren't calculated. In rev-vdW-DF2 it grew the metal in 13 of 15 that did (7 if every adsorbate crowds every other, and 4 in RPBE), though two of those were only a Cu precursor's own decomposition. The count stayed at 13 until more of nitrogen's steps were added, which made it 14, but that came after these results had been seen, so the gain is no test. It grew the metal in just 2 of 12 more that had been set aside as poorer tests. It grew a conducting nitride in 2 of 10 that did, and only from 450 °C. Of 28 that gave an oxide, another nitride or nothing, it wrongly grew the conductor in 11 (4 with that crowding), and nothing in 14. With O₂ or O₃ as the only co-reactant, all 12 processes of Co, Cu, Ni and W really gave oxides, but it gave the metal in 7. It was off by a mean 122 K (23% of the absolute temperature; +89 K with its sign) in 11 lowest reported temperatures of growth, most of all on the nitrides, against 79 K for guessing their median. In 11 temperatures of decomposition, many only bounds and none on Cu or Ni, it was off by 264 K (51%; +264 K), or 135 K (26%; +84 K) with graphite, against 66 K. Those figures count as 650 °C the 2 that didn't grow below that, and the 7 that didn't decompose (1 with graphite).", "Against the tabulated enthalpies of 26 whole reactions of 12 precursors (halides, carbonyls and RuO₄), for each molecule of precursor, the mean absolute error was 1.57 eV (47% of the mean size) in rev-vdW-DF2, 1.59 (47%) in r²SCAN+rVV10, 1.94 (57%) in optB88-vdW and 1.76 (52%) in RPBE. Every one was too far uphill in every method, so the methods' spread doesn't show this error. VASP repeated three of them in all but RPBE, and was a further 0.05 to 0.36 eV uphill (2% to 13% of the error). In rev-vdW-DF2, 93 differences between them of over 0.3 eV (5.1 on average) were 15% off, and 95% had the right sign. So rev-vdW-DF2 missed our pass mark (0.5 eV and 15%). For 3 that burn two precursors' ligands, the mean absolute error was 5.53 eV (8.9% of the mean size) in rev-vdW-DF2, 4.46 (7.1%) in r²SCAN+rVV10, 5.67 (9.1%) in optB88-vdW and 4.88 (7.8%) in RPBE. So rev-vdW-DF2 missed our pass mark (the same).", "Against 15 barriers of small molecules on Ru, Rh, Ir and NiAl, derived from measurements (three are those of functionals that match molecular beams, one of them RPBE), the mean absolute error was 0.41 eV (46% of the mean size) in rev-vdW-DF2, 0.50 (55%) in r²SCAN+rVV10, 0.35 (39%) in optB88-vdW and 0.16 (18%) in RPBE. On average rev-vdW-DF2 put the 7 from the gas 0.56 eV (77%) too low, the 5 splittings on the surface 0.29 eV (31%) too low and the 3 recombinations 0.28 eV (22%) too high. In rev-vdW-DF2, 29 differences between them of over 0.2 eV (0.87 on average) were 58% off, and 86% had the right sign. So rev-vdW-DF2 missed our pass mark (0.2 eV and 25%, with differences under 50% off and 85% right in sign). RPBE met it. Trends between faces are barely tested. No measured case had a halogen, a precursor or a large ligand, or was on Mo or a silicide.", "Against 9 binding energies of H, O and small molecules on Ru, Rh and Ir, derived from measurements, the mean absolute error was 0.33 eV (29% of the mean size) in rev-vdW-DF2, 0.49 (43%) in r²SCAN+rVV10, 0.33 (29%) in optB88-vdW and 0.29 (25%) in RPBE. In rev-vdW-DF2, all of them were too strong. RPBE's error is mostly that of NH₃ and two alkanes, which it binds too weakly or not at all. In rev-vdW-DF2, 7 differences between them of over 0.2 eV (0.61 on average) were 25% off, and 100% had the right sign. So rev-vdW-DF2 missed our pass mark (0.2 eV and 25%, with differences under 50% off and 85% right in sign). Trends between faces are barely tested. No measured case had a halogen, a precursor or a large ligand, or was on Mo or a compound."], "this_network": {"fragments": 83, "steps": {"with a saddle": 124, "with no saddle on their lowest proposed path": 2, "dropped, since a fragment of theirs falls apart by itself": 1}, "layers": 17}, "how_steps_are_given": "Each functional's list is the reaction energy and the barrier (electronic, in eV), and log10 of the rate constant per second at 200, 300 and 400 °C. All are for the bare face, and count from reactants that lie apart, so crowding changes them. A rate is the constant times each reactant's coverage, and a landing's is for one site at its dose's pressure. The bonds and the prefactor are rev-vdW-DF2's, and the prefactor goes with the electronic barrier at 300 °C. The lists of fastest steps rank only scissions, chosen transfers and desorption, and not additions or most other reverse steps, which may be faster.", "cycle": {"simulation": "rev-vdW-DF2's at 275 °C", "outcome": "self-limited growth, off the film's composition, with solid C favoured", "its last cycle's balance for each Cu atom, to two figures, without traces but with side reactions, which an endless supply of gas can make huge": "0.5 [Cu(Me-amd)]2(g) + 3400 [Al(CH3)2Cl]2(g) + 120000 Al(CH3)2Cl(g) → 0.12 Cu3Al(s) + 0.6 Cu(s) + 0.91 Al(Me-amd)Cl2(g) + 61000 Al(CH3)3(g) + 61000 Al(CH3)Cl2(g) + 3.5 AlCl3(g) + 0.06 CH3CHNCH3(g) + 0.077 HCN(g) + 0.066 H2(g) + 1.3 CH3(g)", "route": "One closed route along that cycle's net flows, for one unit of Cu. Others run beside it, so its net reaction needn't be the balance. On balance this route takes up no H2.", "net": {"reaction": "1/2 [Cu(Me-amd)]2(g) + [Al(CH3)2Cl]2(g) → Cu(s) + Al(Me-amd)Cl2(g) + Al(CH3)3(g) + CH3(g)", "electronic energy, and free energy at 200, 300 and 400 °C with each gas at 1 bar, in eV": {"rev-vdW-DF2": [1.17, -0.24, -0.51, -0.77], "r²SCAN+rVV10": [0.88, -0.53, -0.79, -1.06], "optB88-vdW": [1.18, -0.23, -0.49, -0.75], "RPBE": [0.9, -0.51, -0.78, -1.04]}, "agreement": "The functionals agree on the sign at 300 °C, where they differ by up to 0.30 eV, or 47% of its mean size.", "by_other_methods": {"about": "Enthalpy at 298 K, partly from measurement. The gases and the solid's free atoms are in each method, in Gaussians, with rev-vdW-DF2's vibrations. The atoms condense by their elements' measured enthalpies of sublimation (CRC Handbook, 2000), and a compound forms from its elements in rev-vdW-DF2. It has no spin–orbit coupling, whose lowering of a heavy atom would put deposition further downhill. No rate or simulation uses it. Against the tabulated enthalpies of 12 reductions of gaseous halides and oxides by H₂, the mean absolute error was 0.46 eV (20% of the mean size) in ωB97M-V, 0.55 (23%) in ωB97M(2) and 0.35 (15%) in CCSD(T). So ωB97M-V missed our pass mark (0.5 eV and 15%). On the 26 reactions by which the slabs' methods were checked, the mean absolute error was 0.72 eV (21% of the mean size) in ωB97M-V, 0.85 (25%) in ωB97M(2) and 0.32 (9.4%) in CCSD(T). On the 3 that burn ligands, the mean absolute error was 1.68 eV (2.7% of the mean size) in ωB97M-V, 1.68 (2.7%) in ωB97M(2) and 0.32 (2.1%) in CCSD(T) (on the 1 that gave a value). No scored case had Rh or Ir.", "enthalpy_at_25_°C_eV": {"CCSD(T)": 1.43, "ωB97M-V": 1.09, "ωB97M(2)": 1.42}}}, "doses": [{"dose": "[Cu(Me-amd)]2", "sum": "Cu3Al(s) + 1/2 [Cu(Me-amd)]2(g) + 2 Cl* → 4 Cu(s) + Al(Me-amd)Cl2(g)", "steps": [{"step": "[Cu(Me-amd)]2(g) → 2 Cu(Me-amd)*", "times": "1/2", "rev-vdW-DF2": [-4.49, 0.0, 3.7, 3.6, 3.6], "r²SCAN+rVV10": [-4.95, 0.0, 3.7, 3.6, 3.6], "optB88-vdW": [-4.64, 0.0, 3.7, 3.6, 3.6], "RPBE": [-2.26, 0.0, 3.7, 3.6, 3.6]}, {"step": "Cu(Me-amd)* → Cu* + Me-amd*", "rev-vdW-DF2": [-0.32, 0.45, 7.9, 8.8, 9.4], "r²SCAN+rVV10": [-0.12, 0.68, 5.6, 6.8, 7.7], "optB88-vdW": [-0.41, 0.37, 8.8, 9.5, 10.0], "RPBE": [-0.51, 0.34, 9.2, 9.8, 10.2], "bonds_at_the_saddle": "Cu–N 3.02 Å", "log10_prefactor": 12.8}, {"step": "Cu3Al(s) → 3 Cu(s) + Al*", "reaction_energy_eV": {"rev-vdW-DF2": 0.91, "r²SCAN+rVV10": 1.19, "optB88-vdW": 0.76, "RPBE": 0.98}}, {"step": "Al* + Me-amd* → Al(Me-amd)*", "note": "Its top is the highest of several saddles.", "rev-vdW-DF2": [0.38, 0.87, 3.5, 5.1, 6.2], "r²SCAN+rVV10": [0.39, 0.97, 2.4, 4.2, 5.5], "optB88-vdW": [0.38, 0.89, 3.3, 4.9, 6.0], "RPBE": [1.12, 0.8, 2.9, 4.3], "bonds_at_the_saddle": "Al–N 2.77 Å", "log10_prefactor": 12.7}, {"step": "Al(Me-amd)* + Cl* → Al(Me-amd)Cl*", "rev-vdW-DF2": [-0.75, 9.3, 10.3, 10.9], "r²SCAN+rVV10": [-0.95, 0.41, 10.0, 10.8, 11.4], "optB88-vdW": [-0.73, 0.57, 8.2, 9.4, 10.2], "RPBE": [-0.86, 0.19, 12.3, 12.7, 13.0], "bonds_at_the_saddle": "Al–Cl 3.31 Å", "log10_prefactor": 14.4}, {"step": "Al(Me-amd)Cl* + Cl* → Al(Me-amd)Cl2*", "rev-vdW-DF2": [0.54, 3.9, 5.5, 6.6], "r²SCAN+rVV10": [0.48, 0.94, 2.8, 4.7, 5.9], "optB88-vdW": [0.63, 0.86, 3.7, 5.3, 6.5], "RPBE": [0.33, 0.81, 4.2, 5.8, 6.9], "bonds_at_the_saddle": "Al–Cl 3.28 Å", "log10_prefactor": 12.9}, {"step": "Al(Me-amd)Cl2* → Al(Me-amd)Cl2(g)", "rev-vdW-DF2": [2.06, 2.06, -1.1, 2.5, 5.0], "r²SCAN+rVV10": [2.19, 2.19, -2.5, 1.4, 4.1], "optB88-vdW": [2.18, 2.18, -2.4, 1.4, 4.1], "RPBE": [13.0, 13.1, 13.1], "log10_prefactor": 20.6}, {"step": "Cu* → Cu(s)", "reaction_energy_eV": {"rev-vdW-DF2": -0.56, "optB88-vdW": -0.5}}]}, {"dose": "Al(CH3)2Cl", "sum": "3 Cu(s) + [Al(CH3)2Cl]2(g) → Cu3Al(s) + Al(CH3)3(g) + CH3(g) + 2 Cl*", "steps": [{"step": "[Al(CH3)2Cl]2(g) → 2 Al(CH3)2Cl*", "rev-vdW-DF2": [-1.94, 0.0, 4.4, 2.6, 1.0], "r²SCAN+rVV10": [-2.22, 0.0, 4.7, 3.8, 2.2], "optB88-vdW": [-1.97, 0.0, 4.5, 3.0, 1.4], "RPBE": [-0.6, 0.0, 1.1, -0.8, -2.5]}, {"step": "Al(CH3)2Cl* → Al(CH3)2* + Cl*", "times": "2", "rev-vdW-DF2": [0.17, 0.46, 8.4, 9.2, 9.8], "r²SCAN+rVV10": [0.27, 7.5, 8.5, 9.2], "optB88-vdW": [0.15, 0.44, 8.6, 9.4, 10.0], "RPBE": [0.18, 8.3, 9.2, 9.8], "bonds_at_the_saddle": "Al–Cl 3.79 Å", "log10_prefactor": 13.3}, {"step": "Al(CH3)2* → Al(CH3)* + CH3*", "rev-vdW-DF2": [-0.18, 0.36, 9.6, 10.2, 10.7], "r²SCAN+rVV10": [0.06, 8.4, 9.3, 9.9], "optB88-vdW": [-0.29, 0.32, 10.1, 10.7, 11.1], "RPBE": [-0.4, 0.3, 10.3, 10.8, 11.3], "bonds_at_the_saddle": "Al–C 3.56 Å", "log10_prefactor": 13.5}, {"step": "Al(CH3)* → Al* + CH3*", "rev-vdW-DF2": [-0.15, 0.39, 7.7, 8.5, 9.0], "r²SCAN+rVV10": [-0.12, 0.43, 7.3, 8.1, 8.7], "optB88-vdW": [-0.17, 0.39, 7.8, 8.5, 9.0], "RPBE": [0.01, 0.63, 5.2, 6.3, 7.1], "bonds_at_the_saddle": "Al–C 3.16 Å", "log10_prefactor": 11.9}, {"step": "Al(CH3)2* + CH3* → Al(CH3)3*", "rev-vdW-DF2": [0.28, 0.33, 8.5, 9.1, 9.6], "r²SCAN+rVV10": [0.12, 0.24, 9.6, 10.0, 10.3], "optB88-vdW": [0.32, 0.35, 8.4, 9.0, 9.5], "RPBE": [0.28, 0.32, 8.7, 9.3, 9.7], "bonds_at_the_saddle": "Al–C 2.78 Å", "log10_prefactor": 12.1}, {"step": "Al(CH3)3* → Al(CH3)3(g)", "rev-vdW-DF2": [1.25, 1.25, 5.7, 7.9, 9.4], "r²SCAN+rVV10": [1.51, 1.51, 2.9, 5.6, 7.4], "optB88-vdW": [1.26, 1.26, 5.6, 7.8, 9.3], "RPBE": [0.37, 0.37, 13.0, 13.1, 13.1], "log10_prefactor": 18.9}, {"step": "CH3* → CH3(g)", "rev-vdW-DF2": [2.46, 2.46, -9.4, -5.0, -2.0], "r²SCAN+rVV10": [2.31, 2.31, -7.8, -3.7, -0.9], "optB88-vdW": [2.5, 2.5, -9.7, -5.3, -2.2], "RPBE": [2.09, 2.09, -5.4, -1.8, 0.8], "log10_prefactor": 16.6}, {"step": "3 Cu(s) + Al* → Cu3Al(s)", "reaction_energy_eV": {"rev-vdW-DF2": -0.91, "r²SCAN+rVV10": -1.19, "optB88-vdW": -0.76, "RPBE": -0.98}}]}]}, "competing_reactions": {"fastest_steps_of_each_reactant_and_ligand": {"Cu(Me-amd)*": [{"step": "Cu(Me-amd)* → Cu* + Me-amd*", "values": "as above"}, {"step": "Cu(Me-amd)* → Cu(CH3NC(CH3)NCH2)* + H*", "rev-vdW-DF2": [0.0, 1.53, -1.8, 0.8, 2.6], "r²SCAN+rVV10": [0.11, 1.62, -2.7, 0.0, 2.0], "optB88-vdW": [-0.08, 1.48, -1.2, 1.3, 3.0], "RPBE": [0.13, 1.39, -0.3, 2.0, 3.7], "bonds_at_the_saddle": "C–H 2.39 Å", "log10_prefactor": 14.3}, {"step": "Cu(Me-amd)* + H* → Cu* + HMe-amd*", "note": "Its top is the highest of several saddles.", "rev-vdW-DF2": [0.13, 1.39, -3.3, -0.6, 1.3], "r²SCAN+rVV10": [0.39, 1.58, -5.3, -2.3, -0.1], "optB88-vdW": [0.08, 1.46, -4.1, -1.2, 0.8], "RPBE": [0.16, 1.42, -3.6, -0.8, 1.1], "bonds_at_the_saddle": "Cu–N 2.35 Å, N–H 1.08 Å", "log10_prefactor": 11.7}, {"step": "Cu(Me-amd)* → Cu(Me-amd)(g)", "rev-vdW-DF2": [4.51, 4.51, -26.9, -18.8, -13.1], "r²SCAN+rVV10": [4.96, 4.96, -31.8, -22.8, -16.5], "optB88-vdW": [4.6, 4.6, -27.9, -19.6, -13.8], "RPBE": [3.09, 3.09, -11.8, -6.3, -2.4], "log10_prefactor": 20.9}], "Al(CH3)2Cl*": [{"step": "Al(CH3)2Cl* → Al(CH3)2* + Cl*", "values": "as above"}, {"step": "Al(CH3)2Cl* → Al(CH3)Cl* + CH3*", "rev-vdW-DF2": [-0.12, 7.1, 8.1, 8.8], "r²SCAN+rVV10": [0.09, 0.65, 6.0, 7.2, 8.0], "optB88-vdW": [-0.2, 0.54, 7.2, 8.2, 8.9], "RPBE": [-0.18, 6.7, 7.7, 8.5], "bonds_at_the_saddle": "Al–C 2.60 Å", "log10_prefactor": 12.9}, {"step": "Al(CH3)2Cl* → Al(CH3)2Cl(g)", "rev-vdW-DF2": [1.61, 1.61, 1.6, 4.4, 6.4], "r²SCAN+rVV10": [1.83, 1.83, -0.8, 2.5, 4.7], "optB88-vdW": [1.65, 1.65, 1.2, 4.1, 6.1], "RPBE": [0.77, 0.77, 10.6, 11.8, 12.7], "log10_prefactor": 18.6}], "H2*": [{"step": "H2* → H2(g)", "rev-vdW-DF2": [0.05, 0.05, 12.0, 12.0, 11.9], "r²SCAN+rVV10": [0.05, 0.05, 12.1, 12.0, 11.9], "optB88-vdW": [0.06, 0.06, 11.9, 11.9, 11.8], "RPBE": [-0.01, 0.0, 12.7, 12.5, 12.4], "log10_prefactor": 12.4}, {"step": "H2* → 2 H*", "rev-vdW-DF2": [-0.36, 0.49, 6.2, 6.9, 7.3], "r²SCAN+rVV10": [-0.34, 0.64, 4.6, 5.6, 6.2], "optB88-vdW": [-0.46, 6.5, 7.1, 7.5], "RPBE": [-0.26, 0.63, 4.7, 5.7, 6.3], "bonds_at_the_saddle": "H–H 0.97 Å", "log10_prefactor": 11.2}], "Me-amd*": [{"step": "Me-amd* → CH3CNCH3* + CH3N*", "rev-vdW-DF2": [0.45, 1.28, 0.0, 2.2, 3.8], "r²SCAN+rVV10": [0.7, 1.46, -1.9, 0.6, 2.4], "optB88-vdW": [0.3, 1.21, 0.7, 2.8, 4.3], "RPBE": [0.44, 1.55, -2.9, -0.2, 1.8], "bonds_at_the_saddle": "N–C 2.02 Å", "log10_prefactor": 13.4}, {"step": "Me-amd* → CH3NC(CH3)NCH2* + H*", "rev-vdW-DF2": [0.19, 1.68, -3.4, -0.6, 1.3], "r²SCAN+rVV10": [0.35, 1.77, -4.4, -1.4, 0.7], "optB88-vdW": [0.09, 1.75, -4.2, -1.2, 0.8], "RPBE": [0.31, 1.86, -5.3, -2.2, 0.0], "bonds_at_the_saddle": "C–H 1.61 Å", "log10_prefactor": 14.1}], "CH3*": [{"step": "CH3* → CH2* + H*", "rev-vdW-DF2": [1.75, -4.9, -2.0, 0.1], "r²SCAN+rVV10": [0.65, 1.89, -6.4, -3.1, -0.9], "optB88-vdW": [0.37, 1.79, -5.3, -2.3, -0.1], "RPBE": [0.61, 1.88, -6.2, -3.0, -0.8], "bonds_at_the_saddle": "C–H 1.62 Å", "log10_prefactor": 13.5}, {"step": "CH3* → CH3(g)", "values": "as above"}]}, "the_precursor_alone": {"about": "One dose and purge of the precursor on the clean face at 400 °C, in rev-vdW-DF2's simulation.", "gases_given_off_less_taken_up_per_nm2": {"HCN(g)": 600, "CH3CHNCH3(g)": 580, "H2(g)": 380, "[Cu(Me-amd)]2(g)": -380, "CH3NC(CH3)NCH2(g)": 150, "HMe-amd(g)": 20, "CH3NCCH2(g)": 14}, "left_on_each_nm2": {"Cu*": 8.2, "CHCN*": 2.5, "C*": 1.4, "C2*": 0.15}, "one_of_its_routes": "[Cu(Me-amd)]2(g) → 2 Cu(s) + 2 CH3CHNCH3(g) + 2 HCN(g) + H2(g)", "steps": [{"step": "[Cu(Me-amd)]2(g) → 2 Cu(Me-amd)*", "values": "as above"}, {"step": "Cu(Me-amd)* → Cu* + Me-amd*", "times": "2", "values": "as above"}, {"step": "Me-amd* → CH3CNCH3* + CH3N*", "times": "2", "values": "as above"}, {"step": "CH3N* → CH2N* + H*", "times": "2", "rev-vdW-DF2": [0.23, 0.37, 9.6, 10.1, 10.4], "r²SCAN+rVV10": [0.25, 0.38, 9.5, 10.0, 10.4], "optB88-vdW": [0.18, 0.36, 9.7, 10.2, 10.5], "RPBE": [0.18, 0.45, 8.8, 9.4, 9.9], "bonds_at_the_saddle": "C–H 1.73 Å", "log10_prefactor": 13.3}, {"step": "CH2N* → HCN* + H*", "times": "2", "rev-vdW-DF2": [0.61, 1.25, 1.4, 3.4, 4.8], "r²SCAN+rVV10": [0.72, 1.42, -0.4, 2.0, 3.6], "optB88-vdW": [0.51, 1.23, 1.6, 3.6, 5.0], "RPBE": [0.66, 1.38, 0.0, 2.3, 3.9], "bonds_at_the_saddle": "C–H 1.53 Å", "log10_prefactor": 14.4}, {"step": "CH3CNCH3* + H* → CH3CHNCH3*", "times": "2", "rev-vdW-DF2": [-0.15, 0.35, 8.7, 9.3, 9.7], "r²SCAN+rVV10": [-0.1, 0.39, 8.3, 9.0, 9.4], "optB88-vdW": [-0.11, 0.4, 8.2, 8.9, 9.3], "RPBE": [0.02, 0.44, 7.7, 8.5, 9.0], "bonds_at_the_saddle": "C–H 1.58 Å", "log10_prefactor": 12.4}, {"step": "CH3CHNCH3* → CH3CHNCH3(g)", "times": "2", "rev-vdW-DF2": [1.81, 1.81, -0.2, 3.0, 5.3], "r²SCAN+rVV10": [1.8, 1.8, -0.1, 3.1, 5.3], "optB88-vdW": [1.96, 1.96, -1.8, 1.7, 4.1], "RPBE": [0.78, 0.78, 10.7, 12.0, 12.9], "log10_prefactor": 18.9}, {"step": "HCN* → HCN(g)", "times": "2", "rev-vdW-DF2": [1.39, 1.39, 2.2, 4.6, 6.4], "r²SCAN+rVV10": [1.35, 1.35, 2.6, 5.0, 6.7], "optB88-vdW": [1.5, 1.5, 1.0, 3.7, 5.6], "RPBE": [0.89, 0.89, 7.5, 9.0, 10.1], "log10_prefactor": 16.9}, {"step": "2 H* → H2*", "rev-vdW-DF2": [0.36, 0.85, 4.6, 6.1, 7.2], "r²SCAN+rVV10": [0.34, 0.98, 3.3, 5.0, 6.2], "optB88-vdW": [0.46, 0.93, 3.8, 5.4, 6.6], "RPBE": [0.26, 0.89, 4.3, 5.8, 6.9], "bonds_at_the_saddle": "H–H 0.97 Å", "log10_prefactor": 13.6}, {"step": "H2* → H2(g)", "values": "as above"}, {"step": "Cu* → Cu(s)", "times": "2", "values": "as above"}]}, "by_thermodynamics": {"about": "Each reactant's most favourable overall reaction by itself or with the film, whatever its rate, among the calculated solids and this network's gases, by rev-vdW-DF2's free energy at 300 °C.", "[Cu(Me-amd)]2": {"reaction": "86/5 CuAl(s) + [Cu(Me-amd)]2(g) → 32/15 Cu9Al4(s) + 7/6 Al4C3(s) + 4 AlN(s) + 9/2 CH4(g)", "electronic energy, and free energy at 200, 300 and 400 °C with each gas at 1 bar, in eV": {"rev-vdW-DF2": [-15.79, -17.85, -18.17, -18.5], "r²SCAN+rVV10": [-17.52, -19.59, -19.9, -20.24], "optB88-vdW": [-17.01, -19.07, -19.39, -19.72], "RPBE": [-13.17, -15.23, -15.55, -15.88]}, "agreement": "The functionals agree on the sign at 300 °C, where they differ by up to 4.35 eV, or 24% of its mean size."}, "Al(CH3)2Cl": {"reaction": "Al(CH3)2Cl(g) → 1/6 Al4C3(s) + 1/3 AlCl3(s) + 3/2 CH4(g)", "electronic energy, and free energy at 200, 300 and 400 °C with each gas at 1 bar, in eV": {"rev-vdW-DF2": [-1.28, -1.12, -1.09, -1.06], "r²SCAN+rVV10": [-1.42, -1.27, -1.24, -1.2], "optB88-vdW": [-1.3, -1.15, -1.12, -1.08], "RPBE": [-0.7, -0.54, -0.51, -0.48]}, "agreement": "The functionals agree on the sign at 300 °C, where they differ by up to 0.73 eV, or 74% of its mean size."}, "H2": "none"}, "decomposition_in_the_gas": {"method": "Single points in Gaussian bases in our DFT code, on PBE0-D3(BJ) structures, for the single steps that a search with the learned potential OrbMol-v2 found likeliest. Saddles have transition-state theory's rates, and bonds that break without one a ceiling, from rejoining at every collision. The rates are for 10 Pa of the vapour in 100 Pa of N2, and are forward ones alone, so less is lost where the products rejoin. Surfaces, chains and routes of several steps aren't counted, and can be far faster. Against 5 measured rates of silanes' and aluminium alkyls' eliminations at high pressure, the rates were off by a mean factor of 18.1 in ωB97M-V, 19.8 in PBE0-D3(BJ) and 86.0 in r²SCAN-D4. As free-energy barriers, in ωB97M-V, 8 differences between them of over 0.2 eV (0.68 on average) were 29% off, and 100% had the right sign. So ωB97M-V missed our pass mark (tenfold, with differences under 50% off and 85% right in sign). No transition metal's rate was checked, nor the slowing at low pressure. These rates aren't in the simulation.", "[Cu(Me-amd)]2": {"fastest_at_400_°C": "Cu(Me-amd) → CuH + CH3NC(CH3)NCH2", "doubts": ["These are the rates of the route through single Cu(Me-amd) alone, and neither the vapour's rate nor a ceiling on it: at 300 °C it's mostly oligomers, which may decompose far faster by themselves."], "log10 of the calculated channels' forward rate per second at 200, 300 and 400 °C": {"ωB97M-V": [-14.0, -7.5, -3.3], "PBE0-D3(BJ)": [-16.1, -9.0, -4.3], "r²SCAN-D4": [-18.1, -10.8, -6.0], "ωB97M(2)": [-18.1, -10.6, -5.7], "CCSD(T)": [-17.8, -10.3, -5.5]}, "notes_on_the_results": {"doubts": ["The splitting of Cu2(Me-amd)2 isn't counted as decomposition. In ωB97M-V, under 0.1% of the formula units in 10 Pa are single Cu(Me-amd) at 100 °C, and under 0.1% at 400 °C. The total lacks their reactions with each other, and the oligomers' own channels."]}}, "Al(CH3)2Cl": {"fastest_at_400_°C": "Al(CH3)2Cl → Al(CH3)Cl + CH3", "doubts": ["Some of these results are doubtful; see the notes after them."], "log10 of a ceiling on the calculated channels' forward rate per second at 200, 300 and 400 °C": {"ωB97M-V": [-21.8, -14.8, -9.9], "PBE0-D3(BJ)": [-19.4, -12.7, -8.2], "r²SCAN-D4": [-18.0, -11.5, -7.2], "ωB97M(2)": [-21.3, -14.4, -9.6], "CCSD(T)": [-20.6, -13.8, -9.1]}, "notes_on_the_results": {"doubts": ["The splitting of Al2(CH3)4Cl2 isn't counted as decomposition. In ωB97M-V, 0.942% of the formula units in 10 Pa are single Al(CH3)2Cl at 100 °C, and 100% at 400 °C. The total lacks their reactions with each other, and the oligomers' own channels."]}}, "H2": {"fastest_at_400_°C": "H2 → 2 H", "log10 of a ceiling on the calculated channels' forward rate per second at 200, 300 and 400 °C": {"ωB97M-V": [-39.8, -31.6, -25.8], "PBE0-D3(BJ)": [-38.0, -30.1, -24.5], "r²SCAN-D4": [-39.4, -31.3, -25.6], "ωB97M(2)": [-39.8, -31.6, -25.8], "CCSD(T)": [-40.2, -31.9, -26.1]}}}}, "simulated_growth": {"about": "Simulated every 25 °C. Growth is the metal's atoms a nm² in the last cycle, and counts from 0.15. It's unlimited, as in chemical vapour deposition, if it's over 30 or if a dose of the precursor by itself still deposits over a quarter as much after 200 to 1,900 s of it, on the shared steps, which lack any traps or routes that this cycle's add. That deposit may then still be changing, by tenfold or more. What one reactant deposits otherwise is named at about that share, and etching is a net loss of the metal. Such rates assume an endless supply of gas. Self-limited growth needn't be saturated, since the cycle may clear the residues that stop a reactant by itself. A window is where growth is self-limited, the metal's share of the deposit is within 9 at.% of the film's, the precursor doesn't go on depositing with its residues, and no foreign solid is named. One is named only if it's favoured at the end of every dose (in unlimited growth, of the precursor's), among the elements and the incomplete set of compounds, nearly all binary, that were calculated. The face also has to hold over one atom a nm² of each of its foreign elements, even if only in whole ligands, so a solid may be favoured within a window too. Of several, the one that gains most for each of its atoms is named, though another may be more stable. Where the cycles swing, and no solid passes that test in all of them, one that passes it in over half of them is named. Wherever growth passed those tests as self-limited, up to five cycles were also run with the precursor's dose 100 times as long, and likewise with that of any co-reactant with Al or Zn. The precursor's part of a deposit is its metal, and that co-reactant's is all the rest. Unless that part was then under 4.5 atoms a nm², or under 7.5 times the usual growth, whole runs followed with the dose 10 and 100 times as long, and one that swings gives its mean. A rise from one length to the next is steep if each usual dose's length adds over 0.15 atoms a nm², and over a quarter of the usual growth. Growth doesn't count as self-limited where that part passes 45 atoms a nm² (80 for the precursor on a metal, with a co-reactant of Si or B, or with one of Al or Zn where the precursor alone deposits under 0.15) with or after a steep rise, even if it then levels off. Where the hundredfold dose gave under 45, but over 13.5 and over 22.5 times the usual growth, a dose 1,000 times as long was run too, which counts only if its own rise is steep. All those runs start from the clean face, which a longer dose can poison sooner, so a rise can be missed. The amounts are given up to 400 °C, and not for the further runs. All four functionals put every checked deposition from a halide, a carbonyl or RuO4 too far uphill, by about half of its enthalpy's mean size, so a lack of growth, or etching, may be false even where they agree.", "doubt": "Any metal from the precursor by itself grows at this compound face's rates, though it would soon cover the face, so such growth may be false. At 325 °C in rev-vdW-DF2 the deposit rises in step with the precursor's dose, though the precursor alone deposits almost nothing. That run has only the shared steps, and may crowd the precursor's own O, N or Si differently, so either result may be false. As the precursor lands, a ligand already lets go of much of its hold on the metal, so its binding includes that, and its first barriers aren't those of the whole molecule. Whether a search finds such a form is partly chance, and can make similar precursors' binding differ by over 2 eV. The precursor's carbon has no sink in the model's main runs, so any that stays shuts the face, and limits the growth by assumption. A lack of deposition by the precursor alone, or a window's upper end, is therefore no sign that it's stable. In the other limit, if its carbon can also become graphite with no barrier, which may be too easy, the precursor alone first goes on depositing at 225 °C in rev-vdW-DF2. Only bare C atoms and chains become graphite, so any other fragments can jam the face, and delay that by over 100 K. Growth counts as self-limited at 250 to 300 °C in rev-vdW-DF2; 250 to 325 °C in optB88-vdW, though it's unlimited at a lower temperature. Only thresholds tell the two apart, so it may still rise in step with the dose. In rev-vdW-DF2 at 325 and 375 to 400 °C a dose converts or removes nearly all of the main solid in the one layer within reach, so with a deeper reach it might go on. Near or below the simulated amounts of CH3* and Cl*, DFT's layers rebuild the face or react, so their saturation is unsure, and a real face may go on reacting.", "rev-vdW-DF2": {"outcomes": {"50 to 75 °C": "no growth of CuAl", "100 to 125 °C": "no growth of CuAl, with solid C favoured", "150 to 200 °C": "self-limited growth, off the film's composition, with solid C favoured", "225 °C": "unlimited growth, off the film's composition, with solid C favoured", "250 to 300 °C": "self-limited growth, off the film's composition, with solid C favoured", "325 °C": "growth, off the film's composition, with solid C favoured; a dose converts or removes nearly all of the main solid within reach, so the amounts may depend on that assumed depth; the deposit rises steeply with a longer dose of [Cu(Me-amd)]2, to several layers", "350 °C": "growth, off the film's composition, with solid AlN favoured; the deposit rises steeply with a longer dose of [Cu(Me-amd)]2, to several layers", "375 °C": "growth, off the film's composition, with solid C favoured; a dose converts or removes nearly all of the main solid within reach, so the amounts may depend on that assumed depth; the deposit rises steeply with a longer dose of [Cu(Me-amd)]2, to several layers", "400 to 600 °C": "unlimited growth, off the film's composition, with solid C favoured; a dose converts or removes nearly all of the main solid within reach, so the amounts may depend on that assumed depth", "625 °C": "the equations couldn't be integrated", "650 °C": "unlimited growth, off the film's composition, with solid C favoured"}, "°C": [100, 150, 200, 250, 300, 350, 400], "Cu in a cycle": [0.0098, 0.3, 2.2, 0.81, 3.2, 3.7, 84], "Al in a cycle": [0, 0, 0.03, 0.044, 1.1, 1.6, 37], "Cu from the precursor alone, with no sink for its carbon": [0, 0, 0.07, 0.029, 0.022, 0.36, 24], "Cu from the precursor alone, if its residues can form solids, and its carbon graphite, with no barrier": [0, 0, 0.07, 0.03, 0.022, 0.26, 34], "atoms a nm² in a cycle with longer doses of [Cu(Me-amd)]2": {"250 °C": {"times as long": [1, 10, 100], "Cu": [0.81, 0.86, 1.3], "Al": [0.044, 0.047, 0.067]}, "275 °C": {"times as long": [1, 10, 100], "Cu": [1.9, 2.1, 3.9], "Al": [0.26, 0.28, 0.44]}, "300 °C": {"times as long": [1, 10, 100], "Cu": [3.2, 5.9, 16], "Al": [1.1, 1.7, 2.7]}, "325 °C": {"times as long": [1, 10, 100], "Cu": [3.2, 10, 73], "Al": [1.4, 4.1, 12]}, "350 °C": {"times as long": [1, 10, 100], "Cu": [3.7, 16, 6300], "Al": [1.6, 7.2, 18]}, "375 °C": {"times as long": [1, 10, 100], "Cu": [8.7, 300, 24000], "Al": [3.9, 80, 51]}}, "still_changing_in_the_last_cycle": "200 °C", "earlier_cycles_that_did_grow_where_the_last_doesn't,_if_ten_or_more": {"50 °C": 20, "75 °C": 14, "100 °C": 13, "125 °C": 14}, "C left in broken ligands by its first dose": [0, 0, 0.0057, 9.6, 8.3, 7.5, 6.7], "at_125_°C_where_the_cycles_give_no_growth": {"left_on_each_nm2": {"Cu*": 8.1, "CH3*": 8.0, "Cl*": 5.5}, "most_limiting_step": "CH3* → CH3(g), in the dose and purge of [Cu(Me-amd)]2. Its barrier on the bare face is 2.46 eV. Made ten times faster both ways, it raises the growth a few cycles later from 0.047 to 0.21, the most of 13 tried that pile up no residue. Over the last 20 of 200 more cycles the mean growth is 0.27 with that haste, and 0.047 without."}}, "r²SCAN+rVV10": {"outcomes": {"50 to 75 °C": "no growth of CuAl", "100 to 125 °C": "self-limited growth, off the film's composition", "150 to 250 °C": "self-limited growth, off the film's composition, with solid C favoured", "275 to 300 °C": "self-limited growth, off the film's composition, with solid AlN favoured; a dose converts or removes nearly all of the main solid within reach, so the amounts may depend on that assumed depth", "325 °C": "growth, with solid AlN favoured; a dose converts or removes nearly all of the main solid within reach, so the amounts may depend on that assumed depth; the co-reactant by itself, from the clean face, goes on depositing its own metal", "350 °C": "growth, with solid AlN favoured; the co-reactant by itself, from the clean face, goes on depositing its own metal", "375 °C": "growth, off the film's composition, with solid AlN favoured; the co-reactant by itself, from the clean face, goes on depositing its own metal", "400 °C": "growth, off the film's composition, with solid AlN favoured; a dose converts or removes nearly all of the main solid within reach, so the amounts may depend on that assumed depth; the co-reactant by itself, from the clean face, goes on depositing its own metal", "425 °C": "unlimited growth, off the film's composition, with solid C favoured; a dose converts or removes nearly all of the main solid within reach, so the amounts may depend on that assumed depth; the co-reactant by itself, from the clean face, goes on depositing its own metal", "450 to 475 °C": "unlimited growth, with solid C favoured; a dose converts or removes nearly all of the main solid within reach, so the amounts may depend on that assumed depth; the co-reactant by itself, from the clean face, goes on depositing its own metal", "500 °C": "unlimited growth, off the film's composition, with solid C favoured; a dose converts or removes nearly all of the main solid within reach, so the amounts may depend on that assumed depth; the co-reactant by itself, from the clean face, goes on depositing its own metal", "525 to 625 °C": "unlimited growth, off the film's composition, with solid AlN favoured; a dose converts or removes nearly all of the main solid within reach, so the amounts may depend on that assumed depth; the co-reactant by itself, from the clean face, goes on depositing its own metal", "650 °C": "unlimited growth, off the film's composition; a dose converts or removes nearly all of the main solid within reach, so the amounts may depend on that assumed depth; the co-reactant by itself, from the clean face, goes on depositing its own metal"}, "°C": [100, 150, 200, 250, 300, 350, 400], "Cu in a cycle": [0.52, 3.2, 3.7, 6.3, 4.5, 2.9, 6.8], "Al in a cycle": [0, 0, 0.15, 2.4, 2.3, 3.5, 31], "Cu from the precursor alone, with no sink for its carbon": [0, 0, 0, 0.12, 0.11, 0.03, 0.097], "Cu from the precursor alone, if its residues can form solids, and its carbon graphite, with no barrier": [0, 0, 0, 0.12, 0.11, 0.03, 0.087], "atoms from Al(CH3)2Cl alone, in one dose after a long exposure of the clean face": [0, 0, 0, 0, 0.25, 3.1, 28], "atoms a nm² in a cycle with longer doses of [Cu(Me-amd)]2": {"300 °C, where a longer dose's amounts are still changing": {"times as long": [1, 10, 100], "Cu": [4.5, 9.4, 37], "Al": [2.3, 4.5, 17]}}, "earlier_cycles_that_did_grow_where_the_last_doesn't,_if_ten_or_more": {"50 °C": 15, "75 °C": 18}, "C left in broken ligands by its first dose": [0, 0, 0, 0, 1.2, 5.7, 4.4], "at_75_°C_where_the_cycles_give_no_growth": {"left_on_each_nm2": {"Cl*": 7.9, "Me-amd*": 2.3, "CH3*": 2.0, "Cu*": 1.2}, "most_limiting_step": "None was confirmed. Making Al(CH3)Cl2* → Al(CH3)Cl2(g) ten times faster both ways raises the growth a few cycles later from 0.082 to 0.32, the most of 7 tried that pile up no residue, but that gain fades. Over the last 20 of 200 more cycles the mean growth is 0.12 with that haste, and 0.08 without. No other step was followed so long."}}, "optB88-vdW": {"outcomes": {"50 to 75 °C": "no growth of CuAl", "100 to 125 °C": "no growth of CuAl, with solid C favoured", "150 to 200 °C": "self-limited growth, off the film's composition, with solid C favoured", "225 °C": "unlimited growth, off the film's composition, with solid C favoured", "250 to 275 °C": "self-limited growth, off the film's composition, with solid C favoured", "300 to 325 °C": "self-limited growth, off the film's composition, with solid C favoured; a dose converts or removes nearly all of the main solid within reach, so the amounts may depend on that assumed depth", "350 °C": "growth, off the film's composition, with solid AlN favoured; a dose converts or removes nearly all of the main solid within reach, so the amounts may depend on that assumed depth; the deposit rises steeply with a longer dose of [Cu(Me-amd)]2, to several layers", "375 to 425 °C": "unlimited growth, off the film's composition, with solid C favoured; a dose converts or removes nearly all of the main solid within reach, so the amounts may depend on that assumed depth", "450 to 475 °C": "unlimited growth, off the film's composition, with solid C favoured", "500 to 600 °C": "unlimited growth, off the film's composition, with solid C favoured; a dose converts or removes nearly all of the main solid within reach, so the amounts may depend on that assumed depth", "625 to 650 °C": "unlimited growth, off the film's composition; a dose converts or removes nearly all of the main solid within reach, so the amounts may depend on that assumed depth"}, "°C": [100, 150, 200, 250, 300, 350, 400], "Cu in a cycle": [0.0085, 0.19, 2.2, 0.78, 3.2, 3.5, 150], "Al in a cycle": [0, 0, 0.013, 0.039, 1.1, 1.5, 66], "Cu from the precursor alone, with no sink for its carbon": [0, 0, 0.13, 0.022, 0.036, 0.38, 40], "Cu from the precursor alone, if its residues can form solids, and its carbon graphite, with no barrier": [0, 0, 0.13, 0.024, 0.038, 0.32, 43], "atoms a nm² in a cycle with longer doses of [Cu(Me-amd)]2": {"250 °C, where a longer dose's amounts are still changing": {"times as long": [1, 10, 100], "Cu": [0.78, 0.87, 1.6], "Al": [0.039, 0.044, 0.076]}, "275 °C": {"times as long": [1, 10, 100], "Cu": [1.5, 1.6, 2.6], "Al": [0.16, 0.17, 0.25]}, "300 °C": {"times as long": [1, 10, 100], "Cu": [3.2, 3.9, 8.2], "Al": [1.1, 1.1, 1.6]}, "325 °C": {"times as long": [1, 10, 100], "Cu": [3.2, 6.4, 31], "Al": [1.4, 2.6, 7.6]}, "350 °C": {"times as long": [1, 10, 100], "Cu": [3.5, 12, 160], "Al": [1.5, 5.4, 29]}}, "still_changing_in_the_last_cycle": "200 to 225 °C", "earlier_cycles_that_did_grow_where_the_last_doesn't,_if_ten_or_more": {"50 °C": 18, "75 °C": 15, "100 °C": 14, "125 °C": 14}, "C left in broken ligands by its first dose": [0, 0, 0.0064, 12, 9.3, 8.8, 8.4], "at_125_°C_where_the_cycles_give_no_growth": {"left_on_each_nm2": {"Cu*": 8.1, "CH3*": 8.1, "Cl*": 5.9}, "most_limiting_step": "CH3* → CH3(g), in the dose and purge of [Cu(Me-amd)]2. Its barrier on the bare face is 2.50 eV. Made ten times faster both ways, it raises the growth a few cycles later from 0.029 to 0.12, the most of 15 tried that pile up no residue. Over the last 20 of 200 more cycles the mean growth is 0.16 with that haste, and 0.029 without."}}, "RPBE": {"outcomes": {"50 to 75 °C": "no growth of CuAl", "100 °C": "no growth of CuAl, with solid AlN favoured", "125 to 175 °C": "no growth of CuAl, with solid C favoured", "200 to 250 °C": "self-limited growth, off the film's composition, with solid C favoured", "275 °C": "unlimited growth, off the film's composition, with solid C favoured; a dose converts or removes nearly all of the main solid within reach, so the amounts may depend on that assumed depth", "300 °C": "unlimited growth, off the film's composition, with solid C favoured", "325 °C": "unlimited growth, off the film's composition, with solid C favoured; a dose converts or removes nearly all of the main solid within reach, so the amounts may depend on that assumed depth", "350 to 425 °C": "unlimited growth, off the film's composition, with solid C favoured", "450 to 475 °C": "unlimited growth, off the film's composition, with solid C favoured; the co-reactant by itself, from the clean face, goes on depositing its own metal", "500 to 650 °C": "unlimited growth, off the film's composition, with solid C favoured"}, "°C": [100, 150, 200, 250, 300, 350, 400], "Cu in a cycle": [0.034, 0, 3.0, 4.1, 5.3, 29, 230], "Al in a cycle": [-0.011, 0, 0.057, 0.68, 2.4, 18, 150], "Cu from the precursor alone, with no sink for its carbon": [0, 0, 0, 0.64, 4.5, 28, 220], "Cu from the precursor alone, if its residues can form solids, and its carbon graphite, with no barrier": [0, 0, 0, 0.64, 4.5, 28, 220], "earlier_cycles_that_did_grow_where_the_last_doesn't,_if_ten_or_more": {"125 °C": 23, "150 °C": 10}, "C left in broken ligands by its first dose": [0, 0, 0, 0.0051, 0.027, 0, 0], "at_175_°C_where_the_cycles_give_no_growth": {"left_on_each_nm2": {"Cu*": 8.2, "Cl*": 4.0, "Me-amd*": 2.7, "CuCl*": 0.057}, "most_limiting_step": "Al(CH3)2Cl* → Al(CH3)Cl* + CH3*, in the dose and purge of Al(CH3)2Cl. Its barrier on the bare face is 0.59 eV. Made ten times faster both ways, it raises the growth a few cycles later from 0.016 to 0.7, the most of 18 tried that pile up no residue. Over the last 20 of 200 more cycles the mean growth is 0.7 with that haste, and 0.016 without."}}, "rev-vdW-DF2, if every adsorbate crowds every other": {"50 to 75 °C": "no growth of CuAl", "100 to 175 °C": "no growth of CuAl, with solid AlN favoured", "200 °C": "self-limited growth, off the film's composition, with solid C favoured", "225 to 575 °C": "unlimited growth, off the film's composition, with solid C favoured", "600 °C": "unlimited growth, off the film's composition, with solid C favoured; a dose converts or removes nearly all of the main solid within reach, so the amounts may depend on that assumed depth", "625 to 650 °C": "unlimited growth, off the film's composition, with solid C favoured"}, "rev-vdW-DF2, if a metal atom can join or leave the film with one halogen, as at a kink": {"50 to 75 °C": "no growth of CuAl", "100 to 125 °C": "no growth of CuAl, with solid C favoured", "150 to 200 °C": "self-limited growth, off the film's composition, with solid C favoured", "225 °C": "unlimited growth, off the film's composition, with solid C favoured", "250 to 300 °C": "self-limited growth, off the film's composition, with solid C favoured", "325 °C": "growth, off the film's composition, with solid C favoured; a dose converts or removes nearly all of the main solid within reach, so the amounts may depend on that assumed depth; the deposit rises steeply with a longer dose of [Cu(Me-amd)]2, to several layers", "350 °C": "growth, off the film's composition, with solid AlN favoured; the deposit rises steeply with a longer dose of [Cu(Me-amd)]2, to several layers", "375 °C": "growth, off the film's composition, with solid C favoured; a dose converts or removes nearly all of the main solid within reach, so the amounts may depend on that assumed depth; the deposit rises steeply with a longer dose of [Cu(Me-amd)]2, to several layers", "400 to 600 °C": "unlimited growth, off the film's composition, with solid C favoured; a dose converts or removes nearly all of the main solid within reach, so the amounts may depend on that assumed depth", "625 °C": "the equations couldn't be integrated", "650 °C": "unlimited growth, off the film's composition, with solid C favoured"}}, "one_simulated_cycle": {"about": "Cycle 100 of rev-vdW-DF2's simulation at 275 °C, on each nm². Only the largest amounts are given.", "doses": [{"dose": "[Cu(Me-amd)]2", "gases_given_off_less_taken_up": {"Al(Me-amd)Cl2(g)": 1.3, "[Cu(Me-amd)]2(g)": -0.94, "HCN(g)": 0.14, "CH3CHNCH3(g)": 0.11, "H2(g)": 0.089, "CH3NCCH2(g)": 0.03, "C2H2(g)": 0.0081}, "left_after_its_purge": {"Cu*": 8.1, "CHCN*": 5.2, "Cl*": 0.96, "Al(Me-amd)Cl*": 0.39, "CH2*": 0.31}, "change_in_solids": {"Cu(s)": 6.9, "Cu3Al(s)": -1.5, "Cu9Al4(s)": -0.044}}, {"dose": "Al(CH3)2Cl", "gases_given_off_less_taken_up": {"Al(CH3)2Cl(g)": -220000, "Al(CH3)3(g)": 120000, "Al(CH3)Cl2(g)": 120000, "[Al(CH3)2Cl]2(g)": -6400, "AlCl3(g)": 6.7, "CH3(g)": 2.5, "Al(Me-amd)Cl2(g)": 0.39}, "left_after_its_purge": {"Cu*": 8.1, "CHCN*": 5.2, "Cl*": 4.0, "CH2*": 0.29, "CH*": 0.059}, "change_in_solids": {"Cu(s)": -5.8, "Cu3Al(s)": 1.8, "Cu9Al4(s)": 0.053}}, {"dose": "H2", "gases_given_off_less_taken_up": {"Al(CH3)Cl2(g)": 0.016, "H2(g)": -0.011}, "left_after_its_purge": {"Cu*": 8.1, "CHCN*": 5.2, "Cl*": 4.0, "CH2*": 0.27, "CH*": 0.07}, "change_in_solids": {"Cu(s)": 0.06}}]}, "simulated_window_up_to_400_°C": {"rev-vdW-DF2": "none", "r²SCAN+rVV10": "none", "optB88-vdW": "none", "RPBE": "none", "agreement": "No functional has one.", "rev-vdW-DF2, if every adsorbate crowds every other": "none", "rev-vdW-DF2, if a metal atom can join or leave the film with one halogen, as at a kink": "none", "self-limited growth, without the window's other conditions": {"rev-vdW-DF2": "150 to 200 and 250 to 300 °C", "r²SCAN+rVV10": "100 to 300 °C", "optB88-vdW": "150 to 200 and 250 to 325 °C", "RPBE": "200 to 250 °C"}}}